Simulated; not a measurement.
{"formula": "YbCu4Al8", "space_group": "I4/mmm", "property": "plasma frequency and Fermi velocity", "method": {"name": "r²SCAN", "program": "The DFT code and BoltzTraP2 26.3.1", "known_error": "In our tests on 28 metals, its plasma frequencies missed the measured ones by 13% in the median and were mostly too high, most of all in the magnets Fe and FeSn, at 1.7 and 2.6 times the measured."}, "notes": ["BoltzTraP2 interpolated the bands from 714 irreducible k-points. The sums over the Fermi surface are at 300 K, without spin–orbit coupling. The plasma frequency is Drude's, unscreened. All electrons are taken to have one mean free path λ, which isn't calculated. Correlations that make electrons heavier are left out.", "The remaining notes are on the crystal's structure and ground state.", "r²SCAN binds trivalent Yb too weakly, by about 0.6 eV for each Yb atom beyond its usual error, and divalent YbCl₂ by 0.4, in our tests against measurement. It also puts Yb's filled 4f levels too high, which narrows the gap of a compound of divalent Yb or closes it."], "values": {"plasma_frequency_eV": 4.39, "rms_fermi_velocity_1e5_m_per_s": 6.89, "resistivity_times_mean_free_path_1e-16_ohm_m2": 18.4, "lowest_plasma_frequency_eV": 4.2, "highest_plasma_frequency_eV": 4.75, "resistivity_times_mean_free_path_along_best_axis_1e-16_ohm_m2": 16.2, "resistivity_times_mean_free_path_along_worst_axis_1e-16_ohm_m2": 19.7}, "structure": {"cell": {"a": 8.73, "c": 5.078}, "sites": [["Yb", "2a", 0, 0, 0], ["Cu", "8f", 0.25, 0.25, 0.25], ["Al", "8i", 0.3472, 0, 0], ["Al", "8j", 0.2811, 0.5, 0]], "relaxed_in": "r²SCAN", "starting_structure": "a calculated one from the Materials Project"}, "ground_state": {"method": "r²SCAN", "program": "dft", "energy_above_hull_meV_per_atom": 0, "magnetic_order": "none"}, "notes_on_the_results": {"notes": ["The plasma frequency is 4.20 eV in the ab plane and 4.75 along c, with a root mean square of 4.39. On their own k-mesh, these sums have 0.23 states per eV and atom at the Fermi level.", "The resistivity times λ is 19.7 × 10⁻¹⁶ Ω m² in the ab plane and 16.2 along c, with a harmonic mean of 18.4.", "The remaining notes are on the crystal's structure and ground state.", "Spin–orbit coupling takes the ground state's density of states at the Fermi level from 0.24 to 0.31 per eV per atom."]}, "run_times": {"this_property": ["r²SCAN single point with band energies (13 atoms, 256 k-points, bands at 51 k-points): 25 s on 4 vCPUs (AMD EPYC).", "r²SCAN single point with band energies, 6 runs (13 atoms, 256 k-points): from 12 s (bands at 120 k-points) to 43 s (bands at 714 k-points) on 16 vCPUs (AMD EPYC), summing to 2.2 min.", "BoltzTraP2, band interpolation and Boltzmann transport, 4 runs (13 atoms, 6 bands): from 6 s (51 irreducible k-points) to 10 s (714 irreducible k-points) on 4 vCPUs (AMD EPYC), summing to 29 s.", "Together these used 40 vCPU-minutes."]}}